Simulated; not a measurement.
{"formula": "SrAg2GeSe4", "space_group": "Pmn2_1", "property": "orbital make-up of the electronic states", "method": {"name": "r²SCAN+rVV10, with Löwdin's projections of the states", "program": "our DFT code", "known_error": "In our tests on 61 crystals, our DFT code and VASP agreed within 0.05 eV on a centre and 1 point on a share nine times in ten, but another choice of orbitals often changes a share by 10 to 60% of itself, and typically moves a centre by 0.1 eV, or by 0.3 for an early metal's d and 0.7 for a metal's p."}, "notes": ["Our DFT code projects the states on free atoms' orbitals, made orthogonal by Löwdin's method, and our own script averages over energy, so counts and shares are approximate.", "A shell's centre is the mean energy of the middle 80% of its filled states, over all its element's atoms, and its marks are the means around their 10% and 90% points. Its count includes its share of the bonds, so a formally empty shell has one too.", "Energies are from the valence-band top, and states are counted down to −12 eV, or −17 for Ge 4s, Ge 4p and Se 4p. A shell may have gaps between its marks, so its centre is a mean and needn't be a level. Weight in a distant band can pull a mark far out, and the centre too.", "The shares of the highest filled and the lowest empty state are means over any states that are degenerate with them. Those within 0.3 eV can differ, since a flatter band nearby can outweigh that state.", "The empty d shell of Sr is projected on for the shares, and not for the counts.", "The d shell of Sr is wide enough to take in part of the neighbours' states, so its weight in the filled states can be too high.", "These states are calculated without spin–orbit coupling, which would split Se 4p.", "The remaining notes are on the crystal's structure and ground state.", "r²SCAN+rVV10 puts Cu's and Ag's filled d levels too high, so such a compound's gap is typically 0.6 to 1.1 eV too narrow, and can close."], "caution": "Some of these results are doubtful; see the notes after them.", "values": {"filled_shells": {"Ag 4d": {"electrons_per_atom": 9.8, "centre_eV": -3.61, "lower_mark_eV": -4.7, "upper_mark_eV": -1.8}, "Ge 4s": {"electrons_per_atom": 1.3, "centre_eV": -10.18, "lower_mark_eV": -14.4, "upper_mark_eV": -7.0}, "Ge 4p": {"electrons_per_atom": 2.2, "centre_eV": null, "lower_mark_eV": null, "upper_mark_eV": -2.4}, "Se 4p": {"electrons_per_atom": 4.8, "centre_eV": -2.86, "lower_mark_eV": -5.4, "upper_mark_eV": -0.8}}, "shares_within_0.3_eV_of_the_valence_band_top_percent": {"Se 4p": 74, "Ag 4d": 21, "Sr 4d": 1, "the rest": 3}, "shares_within_0.3_eV_of_the_conduction_band_bottom_percent": {"Se 4p": 20, "Ge 4s": 12, "Sr 4d": 1, "Ag 4d": 1, "the rest": 66}, "shares_of_the_highest_filled_state_percent": {"Se 4p": 78, "Ag 4d": 20, "the rest": 2}, "shares_of_the_lowest_empty_state_percent": {"Se 4p": 12, "Ge 4s": 11, "the rest": 77}}, "structure": {"cell": {"a": 9.808, "b": 6.623, "c": 6.626}, "sites": [["Ag", "4b", 0.2506, 0.2217, 0], ["Sr", "2a", 0, 0.2536, 0.4555], ["Ge", "2a", 0, 0.6868, 1.0099], ["Se", "2a", 0, 0.3407, 0.9294], ["Se", "2a", 0, 0.7247, 0.3659], ["Se", "4b", 0.1992, 0.8352, 0.8856]], "relaxed_in": "r²SCAN+rVV10", "starting_structure": "a calculated one from the Alexandria database"}, "ground_state": {"method": "r²SCAN+rVV10", "program": "our DFT code", "energy_above_hull_meV_per_atom": 62, "magnetic_order": "none"}, "notes_on_the_results": {"notes": ["Part of Ge 4p lies far down, among the s bands, which pull its lower mark down to −13.2 eV, and can pull its centre too, which comes out at −6.20 eV, so neither is given as a value.", "The rest of the states lies in shells that aren't named, such as most elements' outer s, or in no orbital, as between the atoms. At the conduction-band bottom it is so large that the named shells are a poor description. Most metals' empty p shells aren't projected on, so their neighbours' counts and shares take in part of that weight.", "The remaining notes are on the crystal's structure and ground state.", "The crystal's relaxation moved far from the starting structure.", "The crystal lies 62 meV per atom above another structure of this formula, one from OQMD in space group I222."]}, "run_times": {"this_property": ["Our DFT code, r²SCAN+rVV10 single point with density of states, 2 runs (16 atoms, 48 k-points, 486-point k-mesh for the density of states): 98 s to 1.8 min each on 16 vCPUs (AMD EPYC).", "Of these, the runs added for the analysis of the shells (methods run: r²SCAN+rVV10) used 26 vCPU-minutes.", "Of these, the runs added for the analysis of the band edges (methods run: r²SCAN+rVV10) used 28 vCPU-minutes.", "A calculation may also rest on runs that weren't added for it."]}}